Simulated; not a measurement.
{"formula": "WOF3", "space_group": "C2/m", "property": "band gap", "method": {"name": "HSE06, without phonons or spin–orbit coupling", "program": "dft", "known_error": "In our one test on a magnet of a 4d or 5d metal HSE06's gap was about 2 eV wider than the measured one, and in 44 magnetic insulators of 3d metals it missed by 0.7 eV on average."}, "notes": ["Whether the gap is direct is judged in the zone of the magnetic cell, which is twice as large as the crystal's primitive cell and folds its bands.", "Spin–orbit coupling, which is left out, may change this gap.", "An atomic sphere holds only a third to three quarters of a 4d or 5d ion's spin.", "The remaining notes are on the crystal's structure and ground state.", "The magnetic orders were compared without spin–orbit coupling, which is strong on W, and can change which is lowest.", "r²SCAN+U+rVV10 can choose the wrong magnetic order, or give one to a crystal that really has none.", "A U can give moments to a compound with one d electron that really has none, as it does the metal SrVO₃, and VO₂, whose ions really pair."], "caution": "The crystal's structure or ground state is in some doubt; see the notes after the results.", "values": {"band_gap_eV": 0.71, "gap_type": "indirect, but nearly direct", "least_direct_gap_eV": 0.72, "band_gap_with_spin_orbit_eV": null, "sizes_of_the_largest_moments_within_atomic_spheres_μB": {"W": 0.37, "O": 0.16}}, "structure": {"cell": {"a": 5.527, "b": 8.126, "c": 5.509, "beta": 90.17}, "sites": [["W", "4i", 0.2228, 0, 0.2491], ["O", "2a", 0, 0, 0], ["O", "2c", 0, 0, 0.5], ["F", "2b", 0, 0.5, 0], ["F", "2d", 0, 0.5, 0.5], ["F", "8j", 0.2185, 0.2732, 0.756]], "relaxed_in": "r²SCAN+U+rVV10 (U = 3 eV on W)", "starting_structure": "a guess, made by putting other elements into another crystal's structure, and relaxing or resizing it with learned potentials"}, "ground_state": {"method": "r²SCAN+U+rVV10", "program": "dft", "energy_above_hull_meV_per_atom": 0, "band_gap_eV": 0.67, "band_gap_with_spin_orbit_eV": 0.55, "magnetic_order": "antiferromagnetic"}, "notes_on_the_results": {"notes": ["HSE06 with spin–orbit coupling isn't set up here for magnets. The change that the coupling makes in r²SCAN+U+rVV10 would leave a gap of 0.59 eV, but what it does to this partly filled shell there needn't hold in HSE06.", "The remaining notes are on the crystal's structure and ground state.", "The crystal's structure is within 0.1 Å of space group Cmcm.", "The crystal's relaxation began in space group Cmcm with 10 atoms in the primitive cell, and didn't keep that symmetry.", "The gap in r²SCAN+U+rVV10 may be too narrow, but a U on Mo or W can also open a gap in a crystal that is really a metal."]}, "run_times": {"this_property": ["HSE06 single point with band energies (20 atoms, 40 k-points, bands at 6 k-points, spin-polarised): 32 s on 16 vCPUs (AMD EPYC).", "PBEsol+U single point (20 atoms, 12 k-points, spin-polarised): 7 s on 4 vCPUs (Intel Xeon).", "HSE06 single point (20 atoms, 40 k-points, spin-polarised): 18 s on 16 vCPUs (AMD EPYC).", "Together these used 14 vCPU-minutes."]}}